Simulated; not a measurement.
{"formula": "CuSi2P3", "space_group": "Cc", "property": "point defect", "of": {"defect": "V on Cu's site"}, "method": {"name": "HSE06 supercell at one k-point, with the atoms held where r²SCAN left them after a search in PBEsol, and corrected for its size", "program": "VASP 6.6.1, with our DFT code for the band gap and the permittivities, and pydefect 0.10.1 for the correction", "known_error": "Twelve levels of V to Ni in five semiconductors, none an oxide or halide, lay 0.2 eV too near the valence band on average and up to 0.75."}, "notes": ["Charges from +4 to −2 were calculated, in a supercell of 48 atoms whose images lie 9.8 Å apart. There, at one mean-value k-point, away from Γ, VASP relaxed 38 defect structures with PBEsol, and then, with r²SCAN, the best at each charge that the defect held. A relaxation stops, often at its first step in the second functional, once it is predicted to gain under 4 meV more in the first or 8 meV in the second, and that gain is counted. One that runs out of steps may have up to 50 meV left. The size correction (after Kumagai and Oba) uses a static permittivity of 12.4 to 13.1 by axis, from our DFT code's perturbation theory with r²SCAN. That functional gives this crystal a direct gap of only 0.52 eV, so the permittivity is a rough one, from a coarse k-mesh that avoids the points of high symmetry.", "VASP then ran HSE06 on four of the defect's structures and on the perfect cell, with the atoms held. Those are the states that were stable in r²SCAN or might become so, with any other spin that lay lowest in PBEsol but that neither of the two could hold, and the hybrid hasn't tested any other charge. The valence-band top is the perfect cell's highest level, moved by r²SCAN's step from its k-point to the true top, and the gap of 1.0 eV is HSE06's by our DFT code.", "Where V has a partly filled d or f shell, its levels are less sure, since its structures and spins come from semilocal functionals, and a hybrid too can misplace such a shell.", "Only the nearest neighbours are listed, so longer bonds may be left out."], "structure": {"cell": {"a": 6.383, "b": 11.104, "c": 6.389, "beta": 109.06}, "sites": [["Cu", "4a", 0, 0.0859, 0], ["Si", "4a", 0.0054, 0.249, 0.497], ["Si", "4a", 0.4834, 0.0824, 0.4958], ["P", "4a", 0.1176, 0.0832, 0.3729], ["P", "4a", 0.1245, 0.2526, 0.8769], ["P", "4a", 0.1267, 0.4183, 0.374]], "relaxed_in": "r²SCAN", "starting_structure": "a calculated one from the Alexandria database"}, "values": {"host_band_gap_eV": 0.98, "stable_charges": [1, 0], "transition_levels": [{"charges": "+1/0", "above_valence_band_eV": 0.78, "below_conduction_band_eV": 0.2}]}, "ground_state": {"method": "r²SCAN", "program": "our DFT code", "energy_above_hull_meV_per_atom": 0, "magnetic_order": "none"}, "notes_on_the_results": {"notes": ["As the Fermi level rises through the gap, the defect's charge goes from +1 to 0. (+1/0) lies 0.78 eV above the valence-band top and 0.20 eV below the conduction-band bottom. No negative state was found to be stable in the gap (though the crossing (0/−1) lies only 0.23 eV inside the conduction band).", "Counting from the valence-band top, the study from r²SCAN's energies, in the same gap, has (+2/+1) at 0.08 eV; (+1/0) at 0.77 eV.", "At a charge of +1, with three unpaired electrons and 88% of the atoms' spin on one V, it has 4 P at 2.34 to 2.41 Å, where Cu had 4 P at 2.26 Å. At a charge of 0, with four unpaired electrons and 85% of the atoms' spin on one V, it has 4 P at 2.35 to 2.40 Å, where Cu had 4 P at 2.26 Å.", "The remaining notes are on the crystal's structure and ground state.", "At its size, the gap in r²SCAN is typically 20 to 40% too narrow, by our tests, and can be under half the real one."]}, "run_times": {"this_property": ["Our DFT code, r²SCAN single point (12 atoms, 36 k-points): 8 s on 4 vCPUs (AMD EPYC).", "Our DFT code, HSE06 single point with band energies (12 atoms, 80 k-points, bands at 4 k-points): 1.9 min on 16 vCPUs (AMD EPYC).", "Our DFT code, r²SCAN single point with band energies (12 atoms, 100 k-points, bands at 4 k-points): 13 s on 4 vCPUs (AMD EPYC).", "Our DFT code, r²SCAN DFPT permittivity and Born charges with their ground state (12 atoms, 36 k-points): 66 s on 16 vCPUs (AMD EPYC).", "Our DFT code, r²SCAN DFPT Γ-point phonons with their ground state (12 atoms, 36 k-points): 7.7 min on 16 vCPUs (AMD EPYC).", "pydefect, finite-size charge corrections, 40 runs: 2 to 4 s each on 4 vCPUs, summing to 91 s.", "Its runs, timed or not, include those on the perfect crystal, and the semilocal search for the defect's structures."]}}